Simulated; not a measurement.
{"formula": "Ga4AsP3", "space_group": "P-43m", "property": "a calculation that gave no result", "of": {"calculation": "a search for hops in a learned potential", "settings": {"ion": "P", "by": "interstitial"}}, "method": {"name": "a search for hops in a learned potential, for the crystal as relaxed in r²SCAN", "program": "UPET 0.3.1, and the DFT code"}, "notes": ["The remaining notes are on the crystal's structure and ground state.", "The gap in r²SCAN is typically 20 to 30% too narrow, by our tests."], "caution": "Some of these results are doubtful; see the notes after them.", "structure": {"cell": {"a": 5.505}, "sites": [["Ga", "4e", 0.2542, 0.2542, 0.2542], ["As", "1a", 0, 0, 0], ["P", "3c", 0, 0.5, 0.5]], "relaxed_in": "r²SCAN", "starting_structure": "an ordered model of a disordered alloy, made by putting other elements into a structure from the Materials Project or the Crystallography Open Database and relaxing it with the learned potential PET-OMat"}, "ground_state": {"method": "r²SCAN", "program": "dft", "energy_above_hull_meV_per_atom": 6, "magnetic_order": "none"}, "notes_on_the_results": {"notes": ["No barrier is given for interstitial P, since the search in the learned potential failed to reach the saddle of a hop that may decide the barrier, and a second search, in PET-OMat, gave no sound path either. So DFT had no sound path to calculate. The search ran in the learned potential PET-MAD, in a supercell of 64 atoms that repeats every 11.0 Å, with the crystal's lattice held. The interstitial and its saddles were then relaxed again in a cell of 256 atoms (19.1 Å), whose energies are given. The potential has no notion of charge. The interstitial can rest in several forms. Form A is a pair of P atoms 2.11 Å apart that share one P site. Form B, which is 0.04 eV higher, is at (0.04, 0.17, 0.38), with 1 Ga at 2.20 Å, 1 As at 2.37 Å and 1 P at 2.16 Å. Form C, which is 0.11 eV higher, is at (0.35, 0.35, 0.47), with 1 Ga at 2.20 Å and 2 P at 2.21 Å. Energies are counted from the interstitial's lowest form. The interstitial's lowest hops are one from form A to form A, of 1.57 Å along ⟨110⟩, with its saddle at 0.07 eV; one from form A to form C, in which 2 atoms move together, by 1.26 and 1.12 Å, at 0.41 eV; one from form A to form B, in which 2 atoms move together, by 1.62 and 1.12 Å, at 0.41 eV; one from form B to form B, of 1.03 Å along ⟨110⟩, at 0.45 eV. Of 23 candidate hops, 11 were followed to a saddle, and 7 of those proved to be several hops in a row. As the potential relaxes them, without DFT, the hops that it followed to a saddle cross the crystal in all three directions at 0.41 eV, which is at best an upper limit. That figure doesn't count as a value. Halfway along, and roughly relaxed by the potential in the smaller cell, 2 hops whose saddles weren't reached lie at 0.26 eV and 0.35 eV. The search broke down there, so that is no result. Their bands had their highest images at 9.34 eV and 5.97 eV when given up, which is no result either. The search was then repeated with PET-OMat as the potential. As the potential relaxes them, without DFT, the hops that it followed to a saddle cross the crystal in all three directions at 0.73 eV, which is at best an upper limit. That figure doesn't count as a value. Halfway along, and roughly relaxed by the potential in the smaller cell, 2 hops whose saddles weren't reached lie at 0.11 eV (though its saddle is probably over 0.22) and 0.20 eV. The search broke down there, so that is no result. Every barrier, place, length and energy here, but the perfect crystal's, comes from structures that the learned potential relaxed and DFT didn't. Fixed settings of the search for hops, unless a run says otherwise: BFGS relaxes the defect's forms to 0.015 eV/Å or for 150 steps, whichever comes first. A band starts with 5 to 9 images between its ends, and has springs of 1 eV/Å² and the improved tangent. FIRE moves it to 0.3 eV/Å or for 25 steps, and then, with its top image climbing and looser limits for the others, to 0.04 eV/Å or for 80 steps. A band that passes a resting place is split there. A top image that hasn't settled is then moved on its own, by BFGS. A hop is given up if its ends relax to other places, if over 0.12 eV/Å is left on its top image, or if an atom jumps over 2.2 Å between images. In a larger cell BFGS relaxes each form and saddle to 0.01 eV/Å or for 110 steps, with a saddle kept from moving along its band. Any band still running 120 minutes into the search is stopped, and so is any relaxation at 180 minutes. Within one search, any second potential only recalculates the energies, with no atom moved, and its figures aren't given here.", "In hindsight, the atoms don't move in step in the hop whose moves are 1.62 and 1.12 Å, though they're said to move together. At the top of its path, at least one of them has under a third of the fastest one's pace, for the length of its move."]}, "run_times": {"this_calculation": ["The learned potential PET-MAD, relaxations and nudged elastic bands for an interstitial's hops (65 atoms, at least 11 paths, minima and saddles relaxed again with 257 atoms): 28 min on 16 vCPUs (Intel Xeon).", "The learned potential PET-OMat, relaxations and nudged elastic bands for an interstitial's hops (65 atoms, at least 4 paths, minima and saddles relaxed again with 257 atoms): 15 min on 16 vCPUs (AMD EPYC).", "Together these used 11 vCPU-hours."]}}